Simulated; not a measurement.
{"formula": "Cr7C3", "space_group": "Pnma", "property": "relaxed structure and ground state", "method": {"name": "r²SCAN+D3", "program": "dft", "in_general": "The crystal is relaxed with density functional theory in a plane-wave PAW code, using r²SCAN+D3, with spin. That is r²SCAN, a meta-GGA functional, with the D3(BJ) correction for dispersion forces. DFT starts from a learned potential's guess (PET-MAD or PET-OMat) where that lies near the starting structure, and from the starting structure too where the guess goes far. A few collinear magnetic orders are tried wherever a moment survives, and the relaxation keeps the starting symmetry unless such an order lowers it. All this is at 0 K, for perfectly ordered crystals, without zero-point energy, spin–orbit coupling or a Hubbard U. D3 adds an attraction between pairs of atoms, whose strength goes by their elements and their numbers of neighbours. It is used with Becke–Johnson damping and without its three-body term. D4 has one, but its pair terms differ too, since they depend on charges and have other fitted numbers. In the binding between layers, chains or molecules, that difference outweighed the triples in about half of 38 crystals that we compared. For some elements the pairs' strength can change abruptly with the number of neighbours, which put steps of up to 75 meV per atom in the energies of their measured crystals as we scaled the cells. Such steps turned up with Cr, Mn, Fe, Co, Ni, Ge, Mo, Tc, Ru, Pd, In, Sn, W, Re, Tl and Pb, though seldom with some of them.", "caveats": ["In our tests, without D3, r²SCAN made most magnetic metals' net moments too large, a few by over half. A weak moment can be several times too large, and even a large one may not be real.", "r²SCAN puts the magnetic metals Cr, Fe and Co too low in energy beside many of their compounds, so one that has been made can seem unstable, most of all where that element is among its competing phases. In our tests, the formation energies of CoSb, Co₂P, Zr₂Co, HfCo₂, FeGe, FeSi and Cr₃Si lay about 0.1 to 0.2 eV per atom above measured ones, but those of Pt's alloys with Cr or Fe (CrPt₃, FePt, FePt₃ and Fe₃Pt) lay about as far below."]}, "notes": ["r²SCAN puts the magnetic metals Cr, Fe and Co too low in energy beside many of their compounds, so one that has been made can seem unstable, most of all where that element is among its competing phases. In our tests, the formation energies of CoSb, Co₂P, Zr₂Co, HfCo₂, FeGe, FeSi and Cr₃Si lay about 0.1 to 0.2 eV per atom above measured ones, but those of Pt's alloys with Cr or Fe (CrPt₃, FePt, FePt₃ and Fe₃Pt) lay about as far below.", "In our tests, without D3, r²SCAN made most magnetic metals' net moments too large, a few by over half. A weak moment can be several times too large, and even a large one may not be real.", "The dispersion term of r²SCAN+D3 can change abruptly with an atom's number of neighbours. As we scaled measured crystals' cells, this put steps of up to 53 meV per atom in the energies of some with Cr. We didn't check this crystal or its elements' references for such a step. One could make its cell and energy wrong."], "structure": {"cell": {"a": 4.467, "b": 6.906, "c": 11.905}, "sites": [["Cr", "4c", 0.0528, 0.25, 0.1238], ["Cr", "4c", 0.2506, 0.25, 0.7038], ["Cr", "4c", 0.2672, 0.25, 0.9153], ["Cr", "8d", 0.0499, 0.0646, 0.3108], ["Cr", "8d", 0.2521, 0.0661, 0.5184], ["C", "4c", 0.4619, 0.25, 0.0633], ["C", "8d", 0.0346, 0.0326, 0.8469]], "relaxed_in": "r²SCAN+D3", "starting_structure": "a measured one from the Crystallography Open Database", "before_relaxation": {"space_group": "Pnma", "cell": {"a": 4.526, "b": 7.01, "c": 12.142}, "sites": [["Cr", "4c", 0.057, 0.25, 0.126], ["Cr", "4c", 0.25, 0.25, 0.706], ["Cr", "4c", 0.261, 0.25, 0.916], ["Cr", "8d", 0.056, 0.064, 0.311], ["Cr", "8d", 0.25, 0.065, 0.521], ["C", "4c", 0.459, 0.25, 0.062], ["C", "8d", 0.028, 0.029, 0.842]]}}, "values": {"volume_Å3_per_atom": 9.18, "density_g_per_cm3": 7.23, "formation_energy_eV_per_atom": 0.042, "band_gap_eV": 0.0, "magnetic_order": "antiferromagnetic", "net_spin_moment_μB_per_formula_unit": 0.0, "largest_atomic_spin_moment_μB": 1.03}, "measured": ["Measured at an unlisted temperature: a = 4.526 Å, b = 7.010 Å and c = 12.142 Å (Annales de Chimie (Paris) 5, 461, 1970; COD 1009019). The relaxed volume is 4.7% smaller. In the measured cell, the relaxed fractional coordinates put every atom within 0.08 Å of its measured place."], "notes_on_the_results": {"notes": ["Relaxed Cr₇C₃: space group Pnma, 40 atoms in the primitive cell, 9.18 Å³ per atom, 7.23 g/cm³", "Neighbours: Cr1 and Cr4 have 3 C at 1.96 to 2.03 Å and 11 Cr at 2.51 to 2.70 Å [more C from 2.73 Å]. Cr2 has 4 C (2 at 2.06 and 2 at 2.47 Å, the nearest two 94° apart) and 11 Cr at 2.49 to 2.71 Å. Cr3 has 3 C (1 at 1.96 and 2 at 2.00 Å) and 12 Cr at 2.51 to 2.74 Å. Cr5 has 4 C (2 at 2.05 to 2.06 and 2 at 2.35 to 2.44 Å, the nearest two 146° apart) and 11 Cr at 2.44 to 2.74 Å. C1 and C2 have 8 Cr (6 at 1.96 to 2.06 and 2 at 2.35 to 2.47 Å).", "Formation energy: 0.042 eV per atom, from antiferromagnetic bcc Cr (space group Im-3m) and graphite (space group P6_3/mmc).", "Magnetism: antiferromagnetic, with no net moment. Spins are opposed in all of the Cr4–Cr4 pairs at 2.56 Å and in all at 2.66 Å. The moments within atomic spheres, whose radii are about 0.4 of each atom's shortest bond and so grow with it, are Cr4 ±1.03, Cr5 ±0.05 μB.", "This is the lowest state found from 102 collinear starts. On one structure close to the final one, rougher runs with fewer k-points give the states these energies in meV per magnetic atom, by the share of pairs that are opposed: this order (all of Cr4–Cr4 at 2.56 Å), −25; all of Cr5–Cr5 at 2.47 Å, half of Cr2–Cr2 at 2.49 Å, none of Cr4–Cr4 at 2.56 Å, all of Cr1–Cr4 at 2.57 Å and none of Cr1–Cr1 at 4.56 Å, −4.6; none of Cr4–Cr4 at 2.56 Å, all of Cr1–Cr4 at 2.57 Å and all of Cr1–Cr1 at 4.56 Å, −2.4; none of Cr4–Cr4 at 2.56 Å, all of Cr1–Cr4 at 2.57 Å and none of Cr1–Cr1 at 4.56 Å (0.2 μB on only 3/7 of the Cr), 0. With each relaxed and with the full k-points, this state lies 11.6 meV per magnetic atom below the state without moments. The list leaves out further states, from −0.2 up. The atoms that count as magnetic here are 2/7 of the Cr.", "Band gap (r²SCAN+D3): none, so it is a metal. The density of states at the Fermi level, averaged over about 0.1 eV, is 0.76 per eV per atom."]}, "run_times": {"this_calculation": ["The learned potential PET-OMat, first guess at the structure, which DFT may not use (40 atoms): 16 s on 4 vCPUs (AMD EPYC).", "r²SCAN+D3 single point, 28 runs (40 atoms, spin-polarised): from 2.4 min (30 k-points) to 35 min (120 k-points, light settings) on 16 vCPUs, summing to 6.9 h.", "r²SCAN+D3 single point, 28 runs (40 atoms, spin-polarised, light settings): from 3.5 min (80 k-points) to 32 min (120 k-points) on 32 vCPUs, summing to 5.1 h.", "r²SCAN+D3 relaxation, 11 runs (spin-polarised): from 5.2 min (40 atoms, 112 k-points, 10 steps) to 17 min (40 atoms, 96 k-points, 14 steps) on 16 vCPUs, summing to 1.8 h.", "r²SCAN+D3 single point, 56 runs: from 14 s (40 atoms, 96 k-points, light settings) to 8.3 min (40 atoms, 120 k-points, spin-polarised, light settings) on 16 vCPUs, summing to 2.3 h.", "r²SCAN+D3 single point, with its SCF unconverged, 12 runs (40 atoms, spin-polarised, light settings): from 3.0 min (80 k-points) to 23 min (120 k-points) on 16 vCPUs, summing to 2.6 h.", "r²SCAN+D3 single point with band energies (40 atoms, 240 k-points, bands at 182 k-points, spin-polarised): 4.4 min on 16 vCPUs (AMD EPYC).", "s-dftd3, D3 dispersion energies at several volumes (40 atoms): 1 s on 4 vCPUs (AMD EPYC).", "Together these used 382 vCPU-hours."]}}